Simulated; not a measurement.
{"formula": "MoCr2B4", "space_group": "Immm", "property": "Bader charges", "method": {"name": "r²SCAN, with Bader's analysis of the density", "program": "our DFT code", "known_error": "In our tests on over 100 crystals, our DFT code's and VASP's mean charges of an element differed by 0.01 e in the median, and by about 0.3 e at most, in perchlorates, where our DFT code's match a calculation with all the electrons."}, "notes": ["A Bader charge is not an oxidation state: in a salt it's usually smaller, and in an alloy it also counts how the atoms share the space.", "Our own script averages the atoms' charges, and gives any maximum of the density on a bond between two like atoms of a non-metal or metalloid to those atoms.", "Electrons between the atoms, as in an electride, count as an atom's unless the density has a maximum there.", "The remaining notes are on the crystal's structure and ground state.", "r²SCAN puts the magnetic metals Cr, Fe and Co too low in energy beside many of their compounds, so one that has been made can seem unstable, most of all where that element is among its competing phases.", "r²SCAN can give a metal moments that are too large, or that the real one lacks, and can choose the wrong order."], "values": {"mean_charges_e": {"Mo": 1.05, "Cr": 0.91, "B": -0.72}, "mean_basin_volumes_Å3": {"Mo": 11.3, "Cr": 9.1, "B": 7.9}}, "structure": {"cell": {"a": 2.974, "b": 3.147, "c": 13.049}, "sites": [["Mo", "2a", 0, 0, 0], ["Cr", "4j", 0.5, 0, 0.1857], ["B", "4i", 0, 0, 0.4294], ["B", "4j", 0.5, 0, 0.3557]], "relaxed_in": "r²SCAN", "starting_structure": "a calculated one from the Alexandria database"}, "ground_state": {"method": "r²SCAN", "program": "our DFT code", "energy_above_hull_meV_per_atom": 22, "magnetic_order": "antiferromagnetic"}, "run_times": {"this_property": ["Our DFT code, r²SCAN single point with Bader charges (14 atoms, 800 k-points, spin-polarised): 47 s on 16 vCPUs (AMD EPYC)."]}}